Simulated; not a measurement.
{"material": "amorphous Al₂Ba₂O₅ on monolayer MoS₂", "family": "amorphous insulators on monolayer channels", "design": {"channel": "MoS2", "host": "Al", "guest": "Ba", "share": 0.5, "nitrogen": 0}, "what": "one cell of amorphous Al₂Ba₂O₅", "formula": "Al24Ba24O60", "method": "Quenched from the melt with the learned potential PET-MAD, which also gave the vibrations, and relaxed with its cell in r²SCAN (our DFT code). The gap with vibrations is from one snapshot, so its difference from the gap at rest is noisy. A gap is at Γ. It passes over one filled level for every 20 anions, and up to as many empty ones that are spread over fewer than ten atoms. Our DFT code is version 0.2.0, and VASP is version 6.6.1, in our patched build r10. PET-MAD gives forces in two ways, as the gradient of its energy and by a quicker direct prediction, which needn't agree with it. This cell was quenched with the gradient, and the glasses in the method's own check against measurements with the direct forces. The optical permittivity is from r²SCAN in VASP.", "check_against_measurements": {"summary": "This method failed its check, against 20 barriers for holes by photoemission on MoS₂ and WS₂ of one or more layers. A change of insulator was 1.31 eV off (root mean square), where 0.5 was allowed and predicting no change gives 1.28. The values were 1.0 eV off, and the worst, one each of TiO₂ and ZnO, 2.5 eV. Three changes of channel on silica were 0.95 eV off, against 0.57. Six conduction edges by internal photoemission were from 0.4 eV too low to 1.4 eV too high. These figures are from before hydrogen was tethered to the anions in the melt. The channel's gap, which the barrier for electrons subtracts, is unchecked, as are the density, the permittivity and the bonds.", "properties": {}}, "caveats": ["By our own rule, a cell is partly crystallised if its cations' strongest Bragg peak is over half a perfect crystal's. Glassy ones have 0.15 to 0.4 of it, and some lie between.", "The hybrid's gaps of these glasses can miss those of real films by about 2 eV either way. Silica's is 9.9 eV against a measured 8.9 (Afanas'ev and Stesmans, 2000)."], "quench_ps": 13.8, "partly_crystallised": false, "density_g_cm3": 4.091, "optical_permittivity_zz": 2.859, "gap_ev": {"r2scan": 3.093, "hse06": 3.989, "dielectric_dependent_pbe0": 5.554, "dielectric_dependent_pbe0_with_vibrations": 5.415}, "cations": {"Al": {"anions_around": 4.0, "median_bond_angstrom": 1.766}, "Ba": {"anions_around": 5.583, "median_bond_angstrom": 2.706}}, "largest_force_left_ev_angstrom": 0.024, "structure_from_learned_potential": {"lattice_angstrom": [[12.694, 0.0, 0.0], [0.0, 12.694, 0.0], [0.0, 0.0, 12.694]], "sites_fractional": [["Ba", 0.8438, 0.9018, 0.3751], ["Al", 0.6789, 0.8349, 0.1577], ["Ba", 0.2224, 0.6283, 0.2881], ["O", 0.6071, 0.884, 0.0516], ["Al", 0.8975, 0.7135, 0.1695], ["O", 0.2697, 0.4572, 0.1999], ["Al", 0.7707, 0.3966, 0.9246], ["Ba", 0.2482, 0.9562, 0.8249], ["O", 0.7057, 0.1288, 0.7586], ["O", 0.68, 0.3662, 0.0202], ["O", 0.6064, 0.7252, 0.8192], ["Ba", 0.7216, 0.7484, 0.6374], ["O", 0.7621, 0.0772, 0.9849], ["O", 0.2393, 0.2565, 0.4724], ["O", 0.7978, 0.7836, 0.103], ["O", 0.8483, 0.3193, 0.4165], ["Ba", 0.2778, 0.5175, 0.7293], ["Ba", 0.6025, 0.0737, 0.1251], ["Al", 0.3281, 0.9194, 0.1576], ["Ba", 0.3317, 0.1621, 0.026], ["Al", 0.3295, 0.3469, 0.5265], ["Al", 0.9483, 0.4571, 0.0815], ["O", 0.1682, 0.2441, 0.1949], ["O", 0.0371, 0.8777, 0.8434], ["Ba", 0.2838, 0.1427, 0.32], ["O", 0.1832, 0.893, 0.6399], ["O", 0.6095, 0.9071, 0.6229], ["Al", 0.7156, 0.1654, 0.8957], ["Al", 0.124, 0.482, 0.5191], ["O", 0.5181, 0.3808, 0.8625], ["O", 0.1007, 0.5509, 0.6368], ["O", 0.5801, 0.1815, 0.9307], ["O", 0.444, 0.9257, 0.783], ["O", 0.2141, 0.0007, 0.4448], ["O", 0.3986, 0.0337, 0.1947], ["Ba", 0.4828, 0.1807, 0.7355], ["O", 0.9366, 0.5921, 0.1187], ["Al", 0.2261, 0.2486, 0.7484], ["O", 0.6803, 0.5495, 0.385], ["Al", 0.4792, 0.6948, 0.2132], ["Ba", 0.3876, 0.4995, 0.9841], ["O", 0.8591, 0.277, 0.6363], ["O", 0.25, 0.7996, 0.4447], ["Ba", 0.6478, 0.9369, 0.8378], ["O", 0.1465, 0.3451, 0.8137], ["Ba", 0.0836, 0.6965, 0.9589], ["Al", 0.1231, 0.2328, 0.5385], ["O", 0.254, 0.3417, 0.0093], ["O", 0.3974, 0.6395, 0.8371], ["O", 0.5437, 0.5385, 0.6932], ["O", 0.8897, 0.4544, 0.9567], ["Al", 0.7034, 0.6787, 0.3419], ["Ba", 0.8993, 0.4989, 0.3346], ["O", 0.0802, 0.5586, 0.4143], ["O", 0.0086, 0.1684, 0.4866], ["O", 0.9114, 0.3773, 0.1842], ["O", 0.0478, 0.8596, 0.3557], ["O", 0.6159, 0.7327, 0.2394], ["O", 0.4284, 0.6243, 0.3197], ["O", 0.48, 0.6156, 0.1031], ["Ba", 0.4541, 0.5854, 0.5047], ["Al", 0.9343, 0.8047, 0.7816], ["Ba", 0.6622, 0.3729, 0.4807], ["O", 0.4519, 0.3616, 0.4629], ["Al", 0.9279, 0.2803, 0.5178], ["Al", 0.2714, 0.9099, 0.538], ["Al", 0.5042, 0.6607, 0.7543], ["O", 0.1413, 0.1793, 0.6632], ["O", 0.0143, 0.7888, 0.1454], ["O", 0.4024, 0.9368, 0.5574], ["O", 0.7219, 0.4808, 0.8242], ["O", 0.2974, 0.9238, 0.0232], ["O", 0.1831, 0.5365, 0.9051], ["Al", 0.7545, 0.2533, 0.7191], ["Ba", 0.9646, 0.466, 0.7547], ["Al", 0.1921, 0.3647, 0.1349], ["Ba", 0.0732, 0.7294, 0.5551], ["O", 0.6931, 0.7742, 0.4407], ["O", 0.3997, 0.8072, 0.1971], ["O", 0.6929, 0.9382, 0.2518], ["Ba", 0.9043, 0.9494, 0.0041], ["O", 0.2649, 0.4717, 0.5165], ["O", 0.9477, 0.6683, 0.8127], ["O", 0.6437, 0.3301, 0.6815], ["O", 0.8162, 0.8394, 0.8443], ["O", 0.3241, 0.3146, 0.6656], ["Al", 0.6033, 0.4372, 0.7663], ["Al", 0.1814, 0.8918, 0.3686], ["Al", 0.4791, 0.8773, 0.6579], ["Ba", 0.9746, 0.2069, 0.2532], ["O", 0.7915, 0.2775, 0.8546], ["O", 0.081, 0.4183, 0.0574], ["O", 0.4677, 0.7368, 0.6417], ["O", 0.0504, 0.359, 0.5365], ["O", 0.921, 0.8306, 0.6429], ["O", 0.8373, 0.7008, 0.2955], ["Al", 0.1563, 0.4064, 0.937], ["Al", 0.5613, 0.3128, 0.9791], ["O", 0.2976, 0.1591, 0.8257], ["O", 0.4725, 0.3049, 0.083], ["Al", 0.0547, 0.8979, 0.2183], ["Ba", 0.4492, 0.7882, 0.9704], ["Ba", 0.7617, 0.6592, 0.9311], ["Ba", 0.5371, 0.8906, 0.4024], ["Ba", 0.022, 0.0131, 0.6454], ["Ba", 0.4665, 0.4326, 0.2428], ["O", 0.1997, 0.9123, 0.2305], ["O", 0.9775, 0.0063, 0.1968]]}, "structure_after_r2scan": {"lattice_angstrom": [[12.261, 0.058, 0.502], [0.058, 12.495, 0.217], [0.502, 0.217, 13.014]], "sites_fractional": [["Ba", 0.8246, 0.9092, 0.3738], ["Al", 0.6846, 0.8332, 0.1527], ["Ba", 0.2311, 0.6391, 0.2865], ["O", 0.6169, 0.8761, 0.0461], ["Al", 0.9057, 0.7137, 0.1747], ["O", 0.2156, 0.4968, 0.1609], ["Al", 0.7463, 0.4087, 0.9242], ["Ba", 0.2421, 0.9472, 0.807], ["O", 0.7719, 0.1296, 0.7624], ["O", 0.649, 0.3591, 0.0167], ["O", 0.5989, 0.7315, 0.8061], ["Ba", 0.7203, 0.7452, 0.6284], ["O", 0.7929, 0.1042, 0.9996], ["O", 0.2673, 0.243, 0.4842], ["O", 0.812, 0.7821, 0.1026], ["O", 0.8778, 0.3118, 0.4053], ["Ba", 0.2796, 0.5097, 0.7363], ["Ba", 0.5968, 0.0725, 0.1122], ["Al", 0.3344, 0.9128, 0.1601], ["Ba", 0.2902, 0.1466, 0.0302], ["Al", 0.344, 0.3382, 0.5425], ["Al", 0.9133, 0.4594, 0.0861], ["O", 0.1544, 0.259, 0.2069], ["O", 0.0421, 0.8691, 0.8453], ["Ba", 0.3098, 0.1771, 0.3074], ["O", 0.1783, 0.9111, 0.6283], ["O", 0.6296, 0.9183, 0.6237], ["Al", 0.7474, 0.1697, 0.8954], ["Al", 0.1381, 0.4813, 0.5252], ["O", 0.4923, 0.3682, 0.8676], ["O", 0.1064, 0.5499, 0.6394], ["O", 0.6006, 0.1698, 0.9109], ["O", 0.4478, 0.9417, 0.7671], ["O", 0.2264, 0.0244, 0.4303], ["O", 0.4086, 0.0109, 0.2175], ["Ba", 0.4746, 0.1727, 0.7336], ["O", 0.9422, 0.588, 0.1289], ["Al", 0.2126, 0.2345, 0.7579], ["O", 0.6908, 0.5378, 0.3736], ["Al", 0.4913, 0.6779, 0.1975], ["Ba", 0.3769, 0.5005, 0.0018], ["O", 0.8576, 0.3091, 0.6211], ["O", 0.2668, 0.8231, 0.4372], ["Ba", 0.6537, 0.9524, 0.8184], ["O", 0.1179, 0.3165, 0.8279], ["Ba", 0.0803, 0.6858, 0.9647], ["Al", 0.1393, 0.2154, 0.5451], ["O", 0.2371, 0.3439, 0.0088], ["O", 0.3794, 0.649, 0.8455], ["O", 0.5217, 0.5365, 0.6999], ["O", 0.8498, 0.4783, 0.9726], ["Al", 0.7024, 0.6749, 0.3405], ["Ba", 0.9241, 0.5028, 0.3346], ["O", 0.0926, 0.5624, 0.4255], ["O", 0.0165, 0.1588, 0.5067], ["O", 0.8372, 0.3933, 0.1864], ["O", 0.0476, 0.8696, 0.3674], ["O", 0.6247, 0.7213, 0.2316], ["O", 0.4395, 0.6052, 0.3055], ["O", 0.5232, 0.607, 0.0863], ["Ba", 0.4724, 0.5787, 0.4912], ["Al", 0.9327, 0.8015, 0.7924], ["Ba", 0.6812, 0.363, 0.4958], ["O", 0.4809, 0.3481, 0.4985], ["Al", 0.9472, 0.2829, 0.5132], ["Al", 0.2765, 0.9354, 0.5285], ["Al", 0.4912, 0.6673, 0.7524], ["O", 0.143, 0.163, 0.6708], ["O", 0.0289, 0.7856, 0.1583], ["O", 0.4133, 0.9515, 0.5486], ["O", 0.6934, 0.4913, 0.8297], ["O", 0.3117, 0.9348, 0.0303], ["O", 0.1413, 0.5173, 0.8934], ["Al", 0.769, 0.2666, 0.7222], ["Ba", 0.9635, 0.4754, 0.768], ["Al", 0.1659, 0.375, 0.1298], ["Ba", 0.0845, 0.7399, 0.5588], ["O", 0.6622, 0.7596, 0.4384], ["O", 0.3976, 0.7855, 0.1813], ["O", 0.6858, 0.9347, 0.2436], ["Ba", 0.9139, 0.9483, 0.0083], ["O", 0.283, 0.4668, 0.5235], ["O", 0.9381, 0.6657, 0.8297], ["O", 0.6415, 0.3253, 0.6974], ["O", 0.8169, 0.8541, 0.8604], ["O", 0.3169, 0.3076, 0.6788], ["Al", 0.5837, 0.4343, 0.772], ["Al", 0.1848, 0.9125, 0.3683], ["Al", 0.489, 0.8885, 0.6454], ["Ba", 0.9507, 0.2116, 0.2308], ["O", 0.7994, 0.3, 0.8514], ["O", 0.0382, 0.3857, 0.0593], ["O", 0.4692, 0.7455, 0.6388], ["O", 0.0729, 0.3517, 0.5339], ["O", 0.9193, 0.8248, 0.6575], ["O", 0.842, 0.7055, 0.3011], ["Al", 0.1283, 0.3866, 0.939], ["Al", 0.5418, 0.2867, 0.9695], ["O", 0.2862, 0.1473, 0.835], ["O", 0.4573, 0.248, 0.0771], ["Al", 0.0543, 0.8971, 0.2292], ["Ba", 0.4533, 0.7962, 0.963], ["Ba", 0.7374, 0.6741, 0.9382], ["Ba", 0.4973, 0.8769, 0.3686], ["Ba", 0.9858, 0.024, 0.668], ["Ba", 0.6299, 0.4513, 0.1923], ["O", 0.2009, 0.9157, 0.2307], ["O", 0.9661, 0.0022, 0.2073]]}, "run_times": ["r²SCAN and HSE06 on the channel in our DFT code, 2 runs (3 to 12 atoms): 8 to 30 s each on 16 vCPUs (AMD EPYC, Intel Xeon).", "melt and quench of the film with PET-MAD, 16 runs (129 atoms): 1,445 to 2,740 s each on 4 vCPUs (AMD EPYC, Intel Xeon).", "relaxation of the sheet on the film with PET-MAD and D3, 16 runs (165 atoms): 342 to 574 s each on 4 vCPUs (AMD EPYC).", "r²SCAN+rVV10 relaxation of the stack in our DFT code, 16 runs (165 atoms): 87 to 425 s each on 16 vCPUs (AMD EPYC, Intel Xeon).", "melt, quench and vibrations of the glass with PET-MAD, on its energy's gradient, 6 runs (108 atoms): 2,000 to 3,455 s each on 4 vCPUs (AMD EPYC, Intel Xeon).", "r²SCAN relaxation of the glass in our DFT code, 6 runs (108 atoms): 243 to 555 s each on 16 vCPUs (AMD EPYC, Intel Xeon).", "levels of the glass in our DFT code, once with HSE06 and twice with dielectric-dependent PBE0, 6 runs (108 atoms): 201 to 757 s each on 16 vCPUs (AMD EPYC, Intel Xeon)."]}